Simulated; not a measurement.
{"material": "amorphous Al₅₂Ta₁₈Ti₁₇Si₁₃ oxide", "nominal_atomic_percent": {"Al": 18.37, "O": 64.66, "Si": 4.59, "Ta": 6.36, "Ti": 6.01}, "how_its_cells_were_made": "The learned potential PET-MAD-S 1.6 cooled 6 melts of about 100 atoms (starting temperature 3000 to 3300 K) at 66 to 73 K/ps, with its pressure corrected to DFT's, to 45% of their starting temperature, and then to 300 K in a few ps. VASP, in r²SCAN+rVV10 without spin, then relaxed each glass's atoms and volume at 0 K. Springs kept the hot anions from pairing. So fast a quench leaves more disorder than a real glass has, and the composition may really crystallise or unmix.", "cell": "Number 1 of 6. One cell's values scatter about the glass's.", "atoms_in_the_cell": {"Al": 18, "O": 64, "Si": 5, "Ta": 6, "Ti": 6}, "structure": {"method": "A learned potential's quench, last relaxed in r²SCAN+rVV10 by our DFT code.", "cubic_cell_side_angstrom": 10.494, "positions_angstrom": {"Al": [[1.95, 4.56, 3.98], [7.94, 0.43, 0.48], [1.37, 1.77, 8.8], [6.37, 7.69, 5.53], [2.68, 9.13, 9.46], [6.48, 5.21, 3.42], [7.3, 8.16, 2.98], [1.51, 2.15, 6.07], [4.46, 1.33, 5.14], [7.0, 10.25, 8.08], [9.64, 5.97, 2.48], [9.01, 9.14, 4.67], [1.05, 6.44, 0.42], [0.67, 4.68, 8.02], [7.4, 2.65, 6.06], [3.16, 7.3, 4.83], [10.07, 8.77, 1.63], [0.76, 0.68, 0.76]], "O": [[7.62, 4.54, 0.2], [2.71, 5.84, 0.82], [4.12, 5.16, 7.69], [4.01, 10.03, 10.4], [0.32, 5.1, 3.52], [6.43, 9.12, 1.79], [9.54, 0.01, 5.53], [10.07, 5.25, 0.74], [6.29, 6.94, 3.78], [4.44, 10.17, 5.41], [4.48, 2.4, 1.09], [5.72, 2.36, 5.61], [4.59, 7.61, 5.84], [3.0, 6.17, 3.44], [2.19, 1.27, 1.72], [10.34, 5.73, 6.83], [5.29, 0.44, 7.94], [6.74, 10.14, 9.9], [7.89, 1.26, 7.09], [5.12, 5.24, 2.06], [4.27, 7.7, 1.61], [8.92, 9.98, 8.24], [8.11, 2.32, 4.31], [8.11, 6.81, 1.88], [9.32, 7.98, 10.43], [1.35, 8.15, 10.21], [7.48, 6.46, 6.17], [9.28, 2.94, 2.16], [6.39, 8.82, 7.19], [2.8, 3.63, 2.78], [0.54, 2.3, 10.37], [1.28, 0.0, 9.61], [8.94, 8.99, 2.92], [3.91, 7.66, 9.4], [8.39, 5.07, 3.63], [3.32, 2.33, 6.02], [8.39, 6.26, 8.73], [4.83, 5.0, 10.09], [0.33, 1.2, 7.36], [0.86, 9.93, 2.19], [1.87, 7.16, 5.95], [9.66, 4.03, 8.75], [5.55, 4.76, 4.88], [7.38, 1.0, 2.02], [2.95, 9.46, 7.76], [0.85, 3.18, 4.8], [1.55, 5.66, 9.18], [0.2, 8.14, 7.74], [6.8, 3.98, 7.24], [1.6, 0.65, 4.93], [3.87, 1.24, 3.42], [6.65, 3.49, 2.46], [1.49, 3.22, 7.62], [6.43, 7.27, 10.2], [8.35, 1.98, 10.22], [0.36, 7.22, 1.94], [9.63, 10.3, 0.54], [7.28, 8.95, 4.68], [2.93, 4.76, 5.44], [3.12, 1.84, 9.09], [5.92, 2.57, 9.64], [8.96, 3.7, 6.03], [2.84, 8.75, 3.83], [9.89, 7.75, 5.2]], "Si": [[3.78, 6.2, 2.01], [9.38, 0.51, 7.01], [7.81, 2.35, 2.71], [3.36, 2.29, 2.22], [0.35, 7.25, 6.36]], "Ta": [[9.4, 3.44, 0.03], [5.81, 3.81, 0.56], [2.26, 10.4, 3.43], [4.47, 4.06, 6.17], [8.24, 5.21, 7.2], [5.36, 8.64, 0.4]], "Ti": [[3.48, 5.9, 9.24], [8.03, 6.51, 0.0], [10.31, 8.98, 9.26], [9.6, 3.75, 4.27], [4.67, 1.2, 9.5], [4.51, 9.28, 6.92]]}}, "density": {"method": "The volume that VASP's r²SCAN+rVV10 gave after the learned potential's quench.", "known_error": "It was 4% from the measured density (root mean square) in 45 oxide glasses and dense films.", "g_per_cm3": 4.34}, "thermal_conductivity": {"method": "Calculated by the harmonic theory of Allen and Feldman, in r²SCAN+rVV10 without spin, by our plane-wave PAW DFT code. That relaxed the cell's atoms again at its volume, to 0.003 eV/Å, and found its force constants by perturbation theory, at 500 eV and Γ. They were interpolated to 4×4×4 wavevectors, with the long-ranged forces of the Born charges. A mode's diffusivity sums its couplings to the others by the heat flux, and we gave that sum's delta function a Gaussian's standard deviation of 1.4 meV, which is four spacings of the lower half of the modes. The modes have Bose–Einstein statistics, and the structure is frozen at every temperature. Anharmonicity, the long free paths of sound waves, any electrons' heat and a film's interfaces are left out.", "known_error": "It usually reads low, and it failed its check on films. For about 55 bulk oxide glasses at room temperature, it gave a median 0.8 of the measured value, and 0.65 to 1.1 for eight in ten. About a quarter of those were measured as diffusivities, which we multiplied by our own heat capacities. For 19 oxide and nitride films the median was 0.8 too, but that range was 0.5 to 1.6, and it predicted the changes between one laboratory's films no better than assuming none. In–Zn and In–Ga–Zn oxides read 0.45 to 0.75, and no oxide of Hf or Zr could be checked. Other temperatures are nearly unchecked, and the cold values can be much lower still, as Si₃N₄'s was at 100 K.", "at_300_k_w_per_m_k": 1.0, "along_x_y_and_z_at_300_k_w_per_m_k": [1.05, 0.95, 0.997], "by_temperature_w_per_m_k": {"100 K": 0.414, "150 K": 0.628, "200 K": 0.791, "250 K": 0.911, "300 K": 1.0, "400 K": 1.12, "500 K": 1.19, "600 K": 1.23}}, "dielectric_response": {"method": "Perturbation theory in r²SCAN+rVV10 by our DFT code, on a shifted 2×2×2 mesh, with the ions' part from the harmonic modes at Γ. One soft mode can dominate that part in a cell.", "known_error": "These weren't themselves checked against measurements. In 356 oxide cells both constants were a median 2% above those of a method in VASP, whose static constant erred by about 25% against measured oxides. That one was 1.6 to 1.8 times too high for five of nine films with much La or Zr, and only 0.4 to 0.6 of the four highest measured constants, those of Nb₂O₅, SrTa₂O₆, LaLuO₃ and a bismuth borate.", "electronic_dielectric_constant": 3.47, "static_dielectric_constant": 10.8, "mean_born_charges_e": {"Al": 3.06, "O": -2.04, "Si": 3.39, "Ta": 5.32, "Ti": 4.46}}, "run_times": ["r²SCAN+rVV10 relaxation, perturbation theory with a field and Allen–Feldman sums in our DFT code (99 atoms): 404 s on 16 vCPUs (AMD EPYC)."]}